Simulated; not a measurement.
{"formula": "W2C", "space_group": "P-31m", "property": "dilute substitutional solute", "of": {"solute": "O", "on_the_site_of": "C"}, "method": {"name": "r²SCAN supercell, relaxed in a fixed cell and corrected for its strain", "program": "dft", "known_error": "In pure non-magnetic metals, plain r²SCAN missed 22 measured heats of solution by 0.13 eV on average and up to 0.5, 32 changes of volume by 0.6 Å³ and up to 3.8, with transition metals' the worst, and 18 bindings with a vacancy by 0.07 eV and up to 0.2, and all three heats at saturation were 0.3 to 0.7 eV too high; no compound was checked."}, "notes": ["One atom of O took the place of one of C in a supercell of 72 atoms that repeats every 9.5 Å, and the atoms were relaxed in the fixed cell. Each of two unlike sites was calculated.", "An element's sites are numbered in the order in which the structure lists them.", "The values leave out spin–orbit coupling."], "caution": "The crystal's structure or ground state is in some doubt; see the notes after the results.", "structure": {"cell": {"a": 5.226, "c": 4.744}, "sites": [["W", "6k", 0.3321, 0, 0.2476], ["C", "1a", 0, 0, 0], ["C", "2d", "1/3", "2/3", 0.5]], "relaxed_in": "r²SCAN", "starting_structure": "a calculated one from the Open Quantum Materials Database"}, "values": {"replaces": "C", "site": ["C", "2d", "1/3", "2/3", 0.5], "heat_of_solution_from_its_element_eV": -0.66, "chemical_potential_of_the_replaced_atom_for_that_heat_from_its_element_eV": -0.35, "heat_of_solution_at_saturation_eV": 2.49, "change_of_volume_Å3_per_solute_atom": 1.5}, "ground_state": {"method": "r²SCAN", "program": "dft", "energy_above_hull_meV_per_atom": 127, "magnetic_order": "none"}, "notes_on_the_results": {"notes": ["Its heat of solution on C2 is −0.66 eV, counted from O₂ molecules, so dissolving it gives off heat. By these energies the host lies above a mixture of other phases, and so can't grow in equilibrium. The conditions that those would set stand in for its growth, with a chemical potential, counted from the element at 0 K, of −0.35 eV for C. The heat would be −0.49 eV on C1. At saturation the heat on C2 is 2.49 eV, with chemical potentials, counted from the elements at 0 K, of −3.15 eV for O and −0.35 eV for C, in equilibrium with elemental W, solid WC from the Materials Project and solid WO₂ from the Materials Project. The higher the heat at saturation, the less dissolves there. The other elements' sites weren't calculated, and may be cheaper. The host lies 127 meV per atom above its competing phases of other formulas, and is taken as level with them for the chemical potentials, which is a convention: setting them by the host and some of those phases could move a heat by many times that much.", "With the O on C2, relaxing moves the nearest atoms: 6 W by 0.07 Å outwards. The O stays on the site, and as nearest neighbours has 6 W at 2.19 Å. By the cell's stress and the host's bulk modulus, each atom of O would swell the crystal by 1.5 Å³, or 12% of a mean atom's volume. This state has no moments, and no run started with one on the solute.", "On C1 the O would change the volume by +0.7 Å³, and has 6 W at 2.15 Å.", "No site between the atoms was calculated. Each cell was relaxed again after the O had been pushed 0.3 Å off its place, so that no symmetry could hold it. That gained no more than 0.02 eV. A lower form may still have been missed. Zero-point motion and the entropy of vibrations are left out.", "The remaining notes are on the crystal's structure and ground state.", "Another structure of this formula, one from the Materials Project in space group Pbcn, lies 16 meV per atom below the crystal."]}, "run_times": {"this_property": ["Choice of a supercell: 2 s on 16 vCPUs (AMD EPYC).", "r²SCAN single point (9 atoms, 1,536 k-points): 30 s on 4 vCPUs (AMD EPYC).", "r²SCAN single point, 3 runs: from 3 s (9 atoms, 1,536 k-points) to 6 s (72 atoms, 192 k-points) on one H100 GPU, summing to 12 s.", "r²SCAN single point, 3 runs: from 7 s (9 atoms, 1,536 k-points) to 69 s (72 atoms, 3×3×3 k-mesh, spin-polarised) on 16 vCPUs (AMD EPYC), summing to 1.9 min.", "r²SCAN relaxation in a fixed cell, 4 runs (72 atoms, 3×3×3 k-mesh): from 23 s (5 steps) to 3.4 min (8 steps) on 16 vCPUs (AMD EPYC), summing to 6.7 min.", "r²SCAN relaxation in a fixed cell, 2 runs (72 atoms, 3×3×3 k-mesh): 4 s (5 steps) and 4 s (6 steps) on one H100 GPU.", "Together these used 2.3 vCPU-hours and 21 s of an H100.", "Its runs, timed or not, include those on the perfect crystal, but not any shared ones behind its elements' energies and its competing phases."]}}